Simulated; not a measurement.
{"film": "amorphous In–Ti oxide (In:Ti = 5:1)", "defect": "one added H", "series": "Added H atoms in amorphous In–Ti oxide (In:Ti = 5:1), from site to site", "method": "Plane-wave PAW DFT in our DFT code, at the one k-point (¼, ¼, ¼) and at the film's own fixed lattice. r²SCAN found the structures, with the middle of a smooth cutoff at 330 eV in the searches and then at 540 eV. HSE06, DD-PBE0 and HISS are single points at those structures, at 510 eV. DD-PBE0 has 1/ε∞ = 0.24 of exact exchange, by the film's calculated ε∞, and HISS is a double range-separated hybrid. An even number of electrons was relaxed without spin, and then tested for a lower magnetic state in r²SCAN, but in the hybrids' single points only at saddles with a narrow gap, and where Ti has about a fifth or more of r²SCAN's highest filled level. \"HSE06, relaxed\" is no single point, but has each structure converged again in HSE06. At each charge DFT relaxed starting structures about the site, and for a full shell that stayed there a learned potential proposed more. The lowest form at the site was taken, which needn't be the lowest in the cell. Where hops were searched, it then settled, step by step, into any lower minimum that it reaches with its electrons kept, either over less than 0.2 eV or, if that minimum is no hop away, by a way no higher than its lowest hop. Values are for the settled form unless they say otherwise. No search was made for single electrons on one or two Ti ions, which r²SCAN may not hold. H was searched throughout one sphere, of radius 3.5 Å about an O, so its forms lie at different places. At +1 it's a hydroxyl. At −1 it was searched as H⁻ on metal, and separately as a hydroxyl beside two electrons that metals trap within 4.2 Å of the H, and a level takes the lower of those in each method unless it says otherwise. That second search mostly began by drawing two metals together as the O between them made way, or by making room for a lone pair on any Sn, Sb or Ge. It had no learned potential, hops or settling, so how fast its form arises is unknown, and charge 0 wasn't started from it. A formation energy has the Fermi level at the conduction edge, counts O from ½O₂ and H from ½H₂ at rest, and has Kumagai and Oba's correction for a charge's images. A level (q/q′) is the Fermi level at which those charges tie. Levels are counted from the same method's conduction edge in the perfect cell, with its atoms at rest, so a negative one is in the gap and a positive one in the band. That edge is at Γ, from a 2×2×2 mesh. Electrons that spread over more than a quarter of the atoms are the band's, and give no value. Atoms' shares and charges, lengths and harmonic wavenumbers are r²SCAN's. A free energy adds the ideal gas and three modes for each atom that comes or goes, and no other change in the film's vibrations or edges. To see whether the glass itself had relaxed, each full shell's form was undone, with any missing O put back in the best of up to 25 holes. A form one hop away wasn't, and may include such a gain. It's the end of one of the lowest few hops, and others may end lower. A metal counts as bonded to O and to H within 2.65 and 2.45 Å for In and 2.55 and 2.3 Å for Ti. A bond to O is broken or made if it passes that by 0.15 Å on both sides. Coordinates are in Å from the O, the vacant site, the H or the middle of two H.", "film's_making": "The film is modelled by 6 cubic and periodic cells of 155 atoms, with no surface and no hydrogen of their own. They're fully oxidised (In at +3, Ti at +4), so no cation dopes them, and they have no carriers. A learned potential cooled each from a melt, at 30 K/ps from 1,900 to 700 K, at no pressure. Its cations began mixed at random, and cells so small can't show whether they would separate. 1 more of this film's cells was dropped for beginning to crystallise. r²SCAN relaxed the cells to zero pressure, though a cube keeps a shear stress, mostly of 1 to 2 GPa, and aged them: it put a vacancy (neutral, and +2) or a proton at each O, or a hydride beside each metal atom, relaxed, undid that and relaxed again, and kept forms that were over 0.04 eV lower with no O–O or metal–metal bond. A wider search can still find lower ones. A sputtered or ALD film isn't made so, and its structure may differ.", "known_errors": "A random sample of defects was repeated, across some tens of amorphous oxides of In or Sn with various other cations. At the same structures, 34 r²SCAN levels differed in VASP by 0.03 eV, and 70 formation energies by 0.05 (root mean squares; 2 and 4% of the gap). From each method's conduction edge, 136 levels lay on average 0.53 eV higher in r²SCAN than in the RPA with G₀W₀'s edge, and 0.38 higher in HSE06 (20 and 14% of G₀W₀'s gap). DD-PBE0's and HISS's differed from the RPA's by 2 and 4% of it (root mean squares), though their gaps are 19 and 23% wider. None of those was a one-electron level, or that of a hydroxyl's own search. At 16 sites in ten oxides with other cations than In, Ga and Zn, about 50% more starts were added to r²SCAN's search for a hydroxyl at −1. Fourteen kept their energy within 0.05 eV. One came out 0.09 eV higher, and one 0.74 lower, which lowers its level by about a third of r²SCAN's gap. The following tests are of the same methods in amorphous In–Ga–Zn oxides. At 34 sites r²SCAN's search was repeated with twice the effort and another seed. Of their 60 forms, 49 kept their energy within 0.05 eV. Seven came out lower, by up to 0.4 eV (about 30% of r²SCAN's gap), and four higher, by up to 0.75. Forms in five compositions were relaxed again in cells eight times as large, in r²SCAN at the lower cutoff and with no new search. Some bare vacancies then gave their electrons to the band, and fell by 0.4 to 1.5 eV (30% of r²SCAN's gap or more), so the small cell can hold forms that a film wouldn't. They were all three neutral ones whose filled level lay within 0.3 eV of the conduction edge, three of 13 from there to 0.7, and seven of nine at +1 within 0.6, but none of 13 deeper forms. With electrons kept at the defect, 39 levels moved by 0.05 eV (root mean square; 4% of that gap), and 81 formation energies by 0.06, but 20 others, in which more than five atoms move over 0.5 Å, by 0.18 (15%). Those tests were made before the hydroxyl was searched at −1. With about twice the starts its energy stayed within 0.05 eV at 17 of 24 sites, fell at six, by up to 0.3 eV (about 25% of r²SCAN's gap), and rose at one, by 0.4. A site then also starts from the whole cell's other minima, which lowered about one in eight, by a median of 0.3 eV and up to 1.2. Others may be missed by as much. In cells eight times as large, 20 forms with two electrons trapped beside one H were relaxed again too. Five of the nine whose filled level lay over r²SCAN's conduction edge or within 0.3 eV of it gave them to the band, but none of 11 deeper ones. With their electrons kept, their levels moved by 0.05 eV (root mean square; 3% of r²SCAN's gap). With the hydroxyl, 13 r²SCAN levels differed in VASP by 0.02 eV (2% of the gap), and 11 lay on average 0.57 eV over the RPA's, HSE06's 0.36 over, DD-PBE0's 0.04 under and HISS's 0.06 over (19, 12, 1 and 2% of G₀W₀'s gap). The correction for images puts its whole charge at the H, which by a model of two point charges lowers its level by about 0.02 eV.", "lab_check": "Nothing that this method gives for defects in this film has been checked against measurements. Against six measured amorphous oxides with Sn or Mg, HSE06's gaps were on average 31% too narrow, and HISS's and DD-PBE0's 12 and 15% off (root mean squares). What follows is of the same method in oxides of In, Ga and Zn alone. We found no measured thermodynamic level or formation energy of this defect in an amorphous film, so those and their trends with composition are unchecked. r²SCAN and HSE06 make H a shallow donor in crystalline ZnO, In₂O₃ and β-Ga₂O₃, as H or muonium is observed to be, while DD-PBE0 and HISS put its (+1/−1) level 0.3 eV under β-Ga₂O₃'s conduction edge. In dense amorphous InGaZnO₄ each method makes the lowest H⁺ stabler than the lowest H⁻ up to the conduction edge, in all eight cells, and in HSE06 no neutral atom was stable at any of 58 sites, as measured carriers and muons imply. A hydroxyl beside two trapped electrons, which was searched after that check, is stabler than the cell's lowest H⁺ at the edge in one of them in DD-PBE0 and HISS, and in none in r²SCAN or HSE06. With no bar set, H⁻'s filled level there (at the 50 or so sites where it stood out from the valence band) was on average 27% shallower in HSE06 than a measured state that grows with H but may be OH's, and 3 to 6% deeper in HISS and DD-PBE0. Five of hydrogen's harmonic wavenumbers in crystalline ZnO and In₂O₃ were 5.3% from measured ones in r²SCAN (root mean square, with the stretches' anharmonicity taken out), which just misses our bar of 5%. HSE06's gap of amorphous InGaZnO₄ is 21% under measured ones, and DD-PBE0's and HISS's are 8 to 9% over.", "cell": {"atoms": "In50 Ti10 O95", "side_Å": 12.64, "film's_density_g/cm³": 6.37}, "site": "cell 1, site 154, an O that was chosen at random, apart from its cell's others", "cell's_gap_eV": {"r²SCAN": 1.68, "HSE06": 2.63, "DD-PBE0": 3.25, "HISS": 3.52, "HSE06, relaxed": 2.71}, "calculated_static_permittivity_in_the_correction": 18.1, "charges": [{"charge": "+1", "starting_structures": "53, of which 7 went to another place or bonding", "hydrogen_is": "a hydroxyl", "hydrogen": [{"nearest_O_Å": 1.03, "next_O_Å": 1.47, "between_those_O_Å": 2.5, "nearest_O's_metals": "In at 2.10 Å (5 O), In at 2.22 Å (5 O), In at 2.65 Å (5 O)"}], "from_the_chosen_site_Å": 2.93, "film's_change": {"furthest_move": "In by 0.73 Å", "move_over_0.5_Å": "1 In", "bonds_made": "1 In–O"}, "atoms_within_3.5_Å_xyz": "H 0.00 0.00 0.00; O 0.50 -0.26 0.86; O -0.60 0.49 -1.25; In 1.67 -1.84 0.13; O -0.20 2.22 1.25; In 1.92 1.45 0.95; In -1.63 0.87 1.95; In -0.41 2.59 -0.87; O 2.13 -0.86 -1.74; In 0.53 -0.23 -2.83; O 1.79 2.05 -1.09; O -2.96 0.09 0.65; In -2.67 0.39 -1.53; O 0.67 -3.30 -0.94", "H's_wavenumbers_cm⁻¹": [2457, 1348, 1179], "of_which_the_images'_correction_in_r²SCAN_eV": 0.07}, {"charge": "0", "searched_without": "any start from the hydroxyl beside trapped electrons, which with one electron may be a form too, and the lowest", "starting_structures": "2, of which 1 trapped their charge elsewhere in the film and 1 gave electrons to the conduction band", "no_form": "r²SCAN found none here, and the hybrids weren't tried."}, {"charge": "−1", "searched_as": "H⁻ on metal", "starting_structures": "45, of which 8 went to another place or bonding and 14 gave electrons to the conduction band", "hydrogen_is": "H on metal", "hydrogen": [{"nearest_O_Å": 2.415, "its_metals": "In at 1.77 Å (4 O), In at 1.81 Å (5 O)", "Bader_charge_e": -0.41}], "from_the_chosen_site_Å": 2.61, "film's_change": {"furthest_move": "O by 1.61 Å", "move_over_0.5_Å": "3 O and 1 Ti", "bonds_broken": "4 In–O", "bonds_made": "3 In–O and 1 Ti–O"}, "atoms_within_3.5_Å_xyz": "H 0.00 0.00 0.00; In 0.11 -1.67 -0.59; In 0.98 1.51 0.22; O -1.33 1.89 0.70; O -1.45 -1.67 1.07; O 2.07 0.04 1.37; O -1.92 0.28 -1.71; In -2.50 0.14 1.01; O 0.75 -0.91 -2.48; O 0.48 2.06 -1.80; O 2.04 -2.41 -0.33; In -1.68 2.41 -1.41; O 0.02 -0.62 3.21", "H's_wavenumbers_cm⁻¹": [1902, 926, 602], "highest_filled_Kohn–Sham_level_with_over_8%_on_H,_where_near_or_over_the_valence_edge_eV": {"r²SCAN": -1.61, "HSE06": -2.44, "DD-PBE0": -3.05, "HISS": -3.27, "HSE06, relaxed": -2.46}, "formation_energy_eV": {"r²SCAN": 0.74, "HSE06": 0.64, "DD-PBE0": 0.35, "HISS": 0.27, "HSE06, relaxed": 0.59}, "of_which_the_images'_correction_in_r²SCAN_eV": 0.04, "a_lower_form_one_hop_away": {"hop": "from H on metal to a hydroxyl", "barrier_in_r²SCAN_eV": 0.67, "formation_energy_eV": {"r²SCAN": -0.03, "HSE06": -0.1, "DD-PBE0": -0.39, "HISS": -0.25, "HSE06, relaxed": -0.16}}, "to_add_for_a_free_energy_eV": {"for its H, against 0.05 bar of H₂": {"100 °C": 0.33}}}, {"charge": "−1", "searched_as": "a hydroxyl beside two trapped electrons", "starting_structures": "90, of which 36 gave electrons to the conduction band, 19 went to another place or bonding and 6 trapped their charge elsewhere in the film", "hydrogen_is": "a hydroxyl", "hydrogen": [{"nearest_O_Å": 1.018, "next_O_Å": 1.52, "between_those_O_Å": 2.53, "nearest_O's_metals": "In at 2.29 Å (4 O), In at 2.30 Å (5 O), In at 2.31 Å (6 O)"}], "trapped_electrons": {"of_the_highest_filled_level": "In with 4 O has 24% (and gains 0.70 e), In with 4 O has 13% (and gains 0.39 e)", "closest_of_those_metals": "In–In at 2.77 Å, against 3.60 in the perfect film"}, "from_the_chosen_site_Å": 3.05, "film's_change": {"furthest_move": "O by 2.00 Å", "move_over_0.5_Å": "25 O, 14 In and 2 Ti", "bonds_broken": "23 In–O and 3 Ti–O", "bonds_made": "21 In–O and 2 Ti–O"}, "atoms_within_3.5_Å_xyz": "H 0.00 0.00 0.00; O 0.41 -0.05 0.93; O -0.50 0.24 -1.41; In -0.37 2.30 -1.09; In -1.42 0.89 1.97; In 2.10 -1.48 0.29; In 1.88 1.70 1.09; O 1.86 1.75 -1.04; O -0.32 2.61 1.03; O -2.77 0.29 0.55; In 0.90 -0.34 -2.92; In -2.60 0.29 -1.64; O 2.44 -0.94 -1.71; O 0.89 -3.22 -0.81", "H's_wavenumbers_cm⁻¹": [2662, 1305, 1092], "trapped_electrons'_Kohn–Sham_level_eV": {"r²SCAN": -0.38, "HSE06": -0.84, "DD-PBE0": -1.45, "HISS": -1.28, "HSE06, relaxed": -1.03}, "formation_energy_eV": {"r²SCAN": -0.35, "HSE06": -0.28, "DD-PBE0": -0.6, "HISS": -0.27, "HSE06, relaxed": -0.33}, "of_which_the_images'_correction_in_r²SCAN_eV": 0.02, "relaxed_at_+1,_in_r²SCAN_at_the_lower_cutoff": {"over_the_form_given_at_+1_eV": -0.22, "film's_furthest_atom_from_its_first_place_Å": 2.01}}], "level_(+1/−1)_from_the_conduction_edge_eV": {"r²SCAN": 0.34, "HSE06": 0.32, "DD-PBE0": 0.01, "HISS": 0.18, "HSE06, relaxed": 0.28}, "that_level_with_each_form_at_−1_eV": {"searched as H⁻ on metal": {"r²SCAN": 0.88, "HSE06": 0.78, "DD-PBE0": 0.49, "HISS": 0.45, "HSE06, relaxed": 0.74}, "searched as a hydroxyl beside two trapped electrons": {"r²SCAN": 0.34, "HSE06": 0.32, "DD-PBE0": 0.01, "HISS": 0.18, "HSE06, relaxed": 0.28}}, "that_level_with_the_lower_forms_one_hop_away_eV": {"r²SCAN": 0.34, "HSE06": 0.32, "DD-PBE0": 0.01, "HISS": 0.18, "HSE06, relaxed": 0.28}, "stable_charge_at_the_conduction_edge,_before_any_hop": {"r²SCAN": "+1", "HSE06": "+1", "DD-PBE0": "+1", "HISS": "+1", "HSE06, relaxed": "+1"}, "those_methods_agree_on_it": true, "notes": ["In the first form at −1, the film doesn't go back once the defect is undone, but in r²SCAN stays 0.10 eV over where it began.", "In the second form at −1, the film doesn't go back once the defect is undone, but in r²SCAN stays 0.11 eV over where it began."], "note_on_the_runs": "A run of rough relaxations has up to four, with the time of all and the steps of the longest.", "run_times": ["rough r²SCAN relaxations of a search, in our DFT code, 57 runs (155 to 156 atoms): 56 to 1,879 s each on 4 vCPUs (AMD EPYC, AMD EPYC 9755, Intel Xeon).", "relaxations with a learned potential, and not DFT, 2 runs (156 atoms): 7 to 8 s each on one shared H100.", "r²SCAN relaxation and single point, in our DFT code, 6 runs (155 to 156 atoms): 218 to 495 s each on 8 vCPUs (AMD EPYC, AMD EPYC 9755).", "single points in HSE06, DD-PBE0, HISS, with the search for lower states, in our DFT code, 4 runs (155 to 156 atoms): 39 to 49 s each on one H100.", "HSE06 relaxation and single point, in our DFT code, 4 runs (155 to 156 atoms): 21 to 31 s each on one H100.", "r²SCAN force constants by finite differences, in our DFT code, 3 runs (156 atoms): 195 to 415 s each on 8 vCPUs (AMD EPYC 9755).", "the molecule H₂ in each method, in our DFT code (2 atoms): 312 s on 8 vCPUs (Intel Xeon).", "single points in r²SCAN, HSE06, DD-PBE0, HISS, with the search for lower states, in our DFT code (155 atoms): 115 s on one H100.", "single points in HSE06, with the search for lower states, in our DFT code (155 atoms): 37 s on one H100."]}